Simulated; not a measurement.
{"formula": "Ta2O5", "space_group": "C2", "property": "band gap", "method": {"name": "HSE06, without phonons or spin–orbit coupling, but for the values that name the coupling", "program": "dft", "known_error": "In our tests on 25 oxides of early transition metals to which it gave 2 to 4 eV, HSE06 missed the measured gap, mostly an edge of absorption, by 0.4 eV on average, and was usually too wide."}, "notes": ["HSE06's band edges were sought on its k-mesh, at points where the ground state's bands lie at or near their edges, and where its own levels pointed to a narrower gap. So a place that symmetry doesn't fix is usually taken from those bands, and is only rough.", "The change that spin–orbit coupling makes to the gap is from HSE06 made self-consistent with it.", "Coordinates of k are in the reciprocal axes of the conventional cell."], "caution": "The crystal's structure or ground state is in some doubt; see the notes after the results.", "values": {"band_gap_eV": 3.89, "gap_type": "indirect", "valence_top_at": "Γ", "conduction_bottom_at": "zone-boundary point k = (0.5, 0.5, 0)", "least_direct_gap_eV": 4.43, "least_direct_gap_at": "near k = (0, 0.57, 0)", "band_gap_with_spin_orbit_eV": 3.89, "least_direct_gap_with_spin_orbit_eV": 4.4}, "measured": ["Measured on Ta2O5 (phase not stated): band gap 4.0 eV (approximate).", "Measured on Ta2O5 (Amm2): band gap 4.0 eV (powder, diffuse reflectance).", "Measured on Ta2O5 (phase not stated): band gap 3.9 eV.", "Measured on Ta2O5 (phase not stated): band gap 4.0 eV."], "structure": {"cell": {"a": 6.028, "b": 5.129, "c": 5.768, "beta": 118.21}, "sites": [["Ta", "4c", 0.1906, 0, 0.7938], ["O", "2a", 0, 0.7608, 0], ["O", "4c", 0.0751, 0.3295, 0.8522], ["O", "4c", 0.1751, 0.9763, 0.4597]], "relaxed_in": "r²SCAN", "starting_structure": "a calculated one from the Materials Project"}, "ground_state": {"method": "r²SCAN", "program": "dft", "energy_above_hull_meV_per_atom": 413, "band_gap_eV": 2.87, "band_gap_with_spin_orbit_eV": 2.87, "magnetic_order": "none"}, "notes_on_the_results": {"notes": ["The remaining notes are on the crystal's structure and ground state.", "The crystal lies 413 meV per atom above another structure of this formula, one built by analogy with a form of Nb₂O₅, in space group C2/c."]}, "run_times": {"this_property": ["HSE06 single point with band energies, 2 runs (7 atoms): 7 s (50 k-points, bands at 2 k-points) and 19 s (147 k-points, bands at 5 k-points) on 16 vCPUs.", "HSE06+SOC single point with band energies (7 atoms, 50 k-points, bands at 2 k-points): 29 s on 16 vCPUs (AMD EPYC).", "Together these used 15 vCPU-minutes."]}}